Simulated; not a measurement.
{"formula": "SrAg5Ga2", "space_group": "Immm", "property": "relaxed structure and formation energy", "method": {"name": "r²SCAN", "program": "dft", "known_error": "On alloys and other crystals with few anions or none in our tests, it missed measured formation enthalpies by 0.05 eV per atom and volumes by 1.5% on average. Its competing phases and elements may have used any of our builds. Put on one zero, their energies agreed within 0.13 meV per atom in nine of ten, but about one magnetic run in fifty ended in another state."}, "notes": ["A learned potential took the relaxation's first steps, and DFT finished it. No distortion of lower symmetry was looked for, except any that an order of spins or orbitals brings, so the crystal may be unstable against one.", "The hull is built from a list of measured and predicted phases of these elements, in the same method. Most of those were relaxed by a learned potential and then loosely by DFT, which in a few left the potential's cell as it was.", "In our tests the cohesive energies of 22 transition metals missed by 0.4 eV per atom on average, and a compound carries its elements' errors in proportion.", "The states at the Fermi level are averaged over about 0.1 eV.", "A label such as Ag1 counts that element's sites, in the structure's order.", "The formation energy is relative to fcc Sr (ferromagnetic in r²SCAN, unlike the real metal; the moments lower that metal by about 8 meV per Sr atom), fcc Ag and α-Ga.", "Our list of phases has no other structure of this formula, so none was compared."], "structure": {"cell": {"a": 4.171, "b": 7.59, "c": 10.314}, "sites": [["Sr", "2a", 0, 0, 0], ["Ag", "2d", 0.5, 0, 0.5], ["Ag", "8l", 0, 0.1867, 0.3545], ["Ga", "4j", 0.5, 0, 0.245]], "relaxed_in": "r²SCAN", "before_relaxation": {"source": "a calculated one from the Alexandria database", "space_group": "Immm", "cell": {"a": 4.13, "b": 7.767, "c": 10.453}, "sites": [["Sr", "2a", 0, 0, 0], ["Ag", "2d", 0.5, 0, 0.5], ["Ag", "8l", 0, 0.1894, 0.3553], ["Ga", "4j", 0.5, 0, 0.2445]]}}, "values": {"formation_energy_eV_per_atom": -0.154, "energy_above_hull_meV_per_atom": 71, "cohesive_energy_eV_per_atom": 2.88, "band_gap_eV": 0.0, "states_at_fermi_level_per_eV_per_atom": 0.39, "unenhanced_sommerfeld_coefficient_mJ_per_K2_per_mol_of_atoms": 0.93, "density_g_per_cm3": 7.8, "volume_Å3_per_atom": 20.41, "magnetic_order": "none", "dimensions_of_bonding": 3, "is_polar": false, "nearest_neighbours_Å": {"Ag–Ga": 2.59, "Sr–Ga": 3.28}, "neighbours": {"Sr": "4 Ga at 3.28 Å and 10 Ag (8 at 3.50 and 2 at 3.80 Å)", "Ag1": "2 Ga at 2.63 Å (180° apart), 8 Ag at 2.93 Å and 2 Sr at 3.80 Å", "Ag2": "3 Ga (1 at 2.59 and 2 at 2.76 Å), 6 Ag at 2.83 to 3.15 Å and 2 Sr at 3.50 Å", "Ga": "7 Ag (2 at 2.59, 1 at 2.63 and 4 at 2.76 Å) and 2 Sr at 3.28 Å"}, "lowest_mixture_of_other_formulas": [{"formula": "Ag", "share_of_atoms": 0.625}, {"formula": "SrGa2", "space_group": "P6/mmm", "share_of_atoms": 0.375, "formation_energy_eV_per_atom": -0.602, "structure_is_from": "the Materials Project"}], "energy_above_that_mixture_meV_per_atom": 71}, "notes_on_the_results": {"notes": ["No lower state came from starting with parallel spins."]}, "run_times": {"relaxation_and_ground_state": ["The learned potential PET-MAD, first guess at the structure, which DFT may not use (8 atoms): 14 s on 4 vCPUs (AMD EPYC).", "r²SCAN single point, 5 runs (8 atoms): from 9 s (72 k-points, spin-polarised) to 21 s (540 k-points) on 4 vCPUs (AMD EPYC), summing to 76 s.", "r²SCAN relaxation (8 atoms, 288 k-points, 5 steps): 10 s on 16 vCPUs (AMD EPYC).", "r²SCAN single point with band energies (8 atoms, 288 k-points, bands at 244 k-points): 12 s on 16 vCPUs (AMD EPYC).", "Together these used 12 vCPU-minutes."]}}